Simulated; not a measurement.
{"formula": "SrAg2Au", "space_group": "R3m", "property": "electric field gradients and quadrupole couplings", "method": {"name": "r²SCAN", "program": "dft", "known_error": "These runs use's own PAW data, which differ from the ground state's."}, "notes": ["The gradients are for atoms at rest. Vzz is the tensor's principal value of largest size. A coupling is the size of eQVzz/h, for the isotope's tabulated quadrupole moment Q (Stone, IAEA, INDC(NDS)-0833, 2021). A site's number counts its element's sites in the structure's order.", "Spin–orbit coupling is left out, which can move the gradients at and beside Au. In our tests it moved some heavy elements' by next to nothing, and Bi's in Bi₂Se₃ by over half."], "caution": "Some of these results are doubtful; see the notes after them.", "structure": {"cell": {"a": 4.704, "c": 15.396}, "sites": [["Sr", "3a", 0, 0, 0], ["Ag", "3a", 0, 0, 0.2048], ["Ag", "3a", 0, 0, 0.501], ["Au", "3a", 0, 0, 0.7915]], "relaxed_in": "r²SCAN", "starting_structure": "a calculated one from the Alexandria database"}, "values": {"sites": {"Sr": {"Vzz_1e21_V_per_m2": -3.25, "asymmetry": 0.0, "isotope": "87Sr", "quadrupole_coupling_size_MHz": 23.9, "highest_NQR_line_MHz": 3.99}, "Ag1": {"Vzz_1e21_V_per_m2": 9.99, "asymmetry": 0.0}, "Ag2": {"Vzz_1e21_V_per_m2": 8.92, "asymmetry": 0.0}, "Au": {"Vzz_1e21_V_per_m2": 21.7, "asymmetry": 0.0, "Vzz_axis": "along c", "isotope": "197Au", "quadrupole_coupling_size_MHz": 287, "highest_NQR_line_MHz": 144}}}, "ground_state": {"method": "r²SCAN", "program": "dft", "energy_above_hull_meV_per_atom": 71, "magnetic_order": "none"}, "notes_on_the_results": {"notes": ["By Löwdin's projections in the DFT code, Au's d orbitals hold 9.76 electrons, and dxy + dx²−y² − (dxz + dyz)/2 − dz² is −0.01, with z along the axis of Vzz. These counts move charge from anions to cations, so they compare only between sites with like neighbours, and to about 0.03 electron. A positive imbalance makes Vzz more positive, but uneven p orbitals, which aren't counted, often outweigh it.", "The gradient at Au is less sure than the known error says. Those of linear gold(I) were 11 to 38% too small, and those of square-planar gold(III) up to 1.9 mm/s off, most of all where the measured one is near zero.", "At Sr, Ag1 and Ag2, a coarser mesh of k-points may change the gradient by up to a quarter, or by 0.04 × 10²¹ V/m² where it is small."]}, "run_times": {"this_property": ["r²SCAN single point with electric field gradients (4 atoms, 12,096 k-points): 96 s on 4 vCPUs (Intel Xeon).", "r²SCAN single point with electric field gradients on a coarser k-mesh as a check (4 atoms, 5,324 k-points): 47 s on 4 vCPUs (Intel Xeon).", "r²SCAN single point (4 atoms, 2,646 k-points): 27 s on 4 vCPUs (AMD EPYC).", "Together these used 11 vCPU-minutes."]}}